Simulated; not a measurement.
{"formula": "Li3FeF6", "space_group": "Pna2_1", "property": "electric field gradients and quadrupole couplings", "method": {"name": "r²SCAN+U (U = 2.5 eV on Fe)", "program": "dft", "known_error": "In our tests on 74 crystals, none a known magnet or with a U, 83 quadrupole couplings lay typically 10% from the measured ones, but small ones can be far off, and in four salts with nearly degenerate d orbitals Fe's Mössbauer splittings were mostly 1.6 to 3 times too large."}, "notes": ["The gradients are for atoms at rest. Vzz is the tensor's principal value of largest size. A coupling is the size of eQVzz/h, for the isotope's tabulated quadrupole moment Q (Stone, IAEA, INDC(NDS)-0833, 2021). A site's number counts its element's sites in the structure's order.", "The gradients are those of the magnetic state, whose order, uneven filling of the orbitals or slight distortion can give a site a gradient or an asymmetry that the structure's symmetry forbids. Where it makes a site's atoms differ, the largest is given. An NQR line leaves out the hyperfine field of that order, which would split it.", "The remaining notes are on the crystal's structure and ground state.", "In our tests on five chlorides and bromides, the gap in r²SCAN with a U was up to 1.5 eV too narrow. We have tested no fluoride, whose gap may be several eV too narrow.", "r²SCAN+U can choose the wrong magnetic order, or give one to a crystal that really has none."], "caution": "The crystal's structure or ground state is in some doubt; see the notes after the results.", "structure": {"cell": {"a": 9.52, "b": 8.434, "c": 5.003}, "sites": [["Li", "4a", 0.1026, 0.0524, 0], ["Li", "4a", 0.1247, 0.6373, 0.4916], ["Li", "4a", 0.1489, 0.4481, 0.9979], ["Fe", "4a", 0.1287, 0.2587, 0.4985], ["F", "4a", 0.0095, 0.4187, 0.675], ["F", "4a", 0.0205, 0.0918, 0.656], ["F", "4a", 0.0228, 0.2556, 0.1679], ["F", "4a", 0.2305, 0.4409, 0.3512], ["F", "4a", 0.2412, 0.2659, 0.819], ["F", "4a", 0.2489, 0.6092, 0.8155]], "relaxed_in": "r²SCAN+U (U = 2.5 eV on Fe)", "starting_structure": "a calculated one from the Materials Cloud three-dimensional crystals database, as copied in the data set Massive Atomic Diversity"}, "values": {"sites": {"Li1": {"Vzz_1e21_V_per_m2": 0.032, "asymmetry": 0.33, "Vzz_axis": "at 54° to its shortest bond (to F)", "isotope": "7Li", "quadrupole_coupling_size_MHz": 0.031, "highest_NQR_line_MHz": 0.016}, "Li2": {"Vzz_1e21_V_per_m2": -0.07, "asymmetry": 0.28, "Vzz_axis": "at 20° to its shortest bond (to F)", "isotope": "7Li", "quadrupole_coupling_size_MHz": 0.068, "highest_NQR_line_MHz": 0.034}, "Li3": {"Vzz_1e21_V_per_m2": 0.027, "asymmetry": 0.09, "Vzz_axis": "at 62° to its shortest bond (to F)", "isotope": "7Li", "quadrupole_coupling_size_MHz": 0.026, "highest_NQR_line_MHz": 0.013}, "Fe": {"Vzz_1e21_V_per_m2": 2.01, "asymmetry": 0.45}, "F1": {"Vzz_1e21_V_per_m2": 5.11, "asymmetry": 0.26}, "F2": {"Vzz_1e21_V_per_m2": 6.48, "asymmetry": 0.5}, "F3": {"Vzz_1e21_V_per_m2": 6.06, "asymmetry": 0.28}, "F4": {"Vzz_1e21_V_per_m2": 5.48, "asymmetry": 0.27}, "F5": {"Vzz_1e21_V_per_m2": 6.24, "asymmetry": 0.4}, "F6": {"Vzz_1e21_V_per_m2": 5.98, "asymmetry": 0.3}}}, "ground_state": {"method": "r²SCAN+U", "program": "dft", "energy_above_hull_meV_per_atom": 0, "magnetic_order": "ferromagnetic", "kind_of_order_is_decided_in_this_method": false}, "notes_on_the_results": {"notes": ["The remaining notes are on the crystal's structure and ground state.", "The magnetic order is undecided, since the lowest states are too close to rank with confidence.", "The gap depends on the order: in r²SCAN+U and on the same k-points, another state, with opposed spins and no net moment, has a gap that is 0.05 eV wider."]}, "run_times": {"this_property": ["r²SCAN+U single point with electric field gradients (40 atoms, 120 k-points, spin-polarised): 3.0 min on 16 vCPUs (Intel Xeon)."]}}